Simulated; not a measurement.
{"formula": "Zr3Rh4In", "space_group": "Pmma", "property": "electric field gradients and quadrupole couplings", "method": {"name": "r²SCAN", "program": "dft", "known_error": "In our tests on 74 crystals, 83 quadrupole couplings of various elements lay typically 10% from the measured ones, and within 25% four times in five, though small ones can be far off."}, "notes": ["The gradients are for atoms at rest. Vzz is the tensor's principal value of largest size. A coupling is the size of eQVzz/h, for the isotope's tabulated quadrupole moment Q (Stone, IAEA, INDC(NDS)-0833, 2021). A site's number counts its element's sites in the structure's order.", "Spin–orbit coupling is left out, which can move the gradients at and beside In. In our tests it moved some heavy elements' by next to nothing, and Bi's in Bi₂Se₃ by over half."], "caution": "Some of these results are doubtful; see the notes after them.", "values": {"sites": {"Zr1": {"Vzz_1e21_V_per_m2": 3.7, "asymmetry": 0.63, "isotope": "91Zr", "quadrupole_coupling_size_MHz": 15.7, "highest_NQR_line_MHz": 4.43}, "Zr2": {"Vzz_1e21_V_per_m2": 2.1, "asymmetry": 0.06, "isotope": "91Zr", "quadrupole_coupling_size_MHz": 8.94, "highest_NQR_line_MHz": 2.68}, "Zr3": {"Vzz_1e21_V_per_m2": -0.99, "asymmetry": 0.48, "isotope": "91Zr", "quadrupole_coupling_size_MHz": 4.23, "highest_NQR_line_MHz": 1.22}, "Rh1": {"Vzz_1e21_V_per_m2": 3.97, "asymmetry": 0.15}, "Rh2": {"Vzz_1e21_V_per_m2": 4.14, "asymmetry": 0.15}, "In": {"Vzz_1e21_V_per_m2": -1.26, "asymmetry": 0.64, "Vzz_axis": "along a", "isotope": "115In", "quadrupole_coupling_size_MHz": 23.5, "highest_NQR_line_MHz": 3.78}}}, "structure": {"cell": {"a": 9.373, "b": 6.298, "c": 4.707}, "sites": [["Zr", "2a", 0, 0, 0], ["Zr", "2e", 0.25, 0, 0.4831], ["Zr", "2f", 0.25, 0.5, 0.4729], ["Rh", "4h", 0, 0.2421, 0.5], ["Rh", "4k", 0.25, 0.2442, 0.9656], ["In", "2b", 0, 0.5, 0]], "relaxed_in": "r²SCAN", "starting_structure": "a calculated one from the Alexandria database"}, "ground_state": {"method": "r²SCAN", "program": "dft", "energy_above_hull_meV_per_atom": 56, "magnetic_order": "none"}, "notes_on_the_results": {"notes": ["At In, a coarser mesh of k-points changes the gradient by 8%.", "By Löwdin's projections, In's p orbital along the axis of Vzz holds 0.86 electrons, and the two across it 0.83 each on average. These counts move charge from anions to cations, so they compare only between sites with like neighbours, and to about 0.03 electron. In our tests an imbalance of under 0.2 electron followed the gradient poorly.", "At Zr1, Zr2, Zr3, Rh1 and Rh2, a coarser mesh of k-points may change the gradient by up to a quarter, or by 0.04 × 10²¹ V/m² where it is small."]}, "run_times": {"this_property": ["r²SCAN single point with electric field gradients, 2 runs (16 atoms): 11 s (320 k-points) and 15 s (700 k-points) on 16 vCPUs.", "r²SCAN single point (16 atoms, 320 k-points): 19 s on 16 vCPUs (Intel Xeon).", "Together these used 12 vCPU-minutes."]}}